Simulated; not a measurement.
{"formula": "InSnF5", "space_group": "Immm", "property": "Bader charges", "method": {"name": "r²SCAN, with Bader's analysis of the density", "program": "our DFT code", "known_error": "In our tests on over 100 crystals, our DFT code's and VASP's mean charges of an element differed by 0.01 e in the median, and by about 0.3 e at most, in perchlorates, where our DFT code's match a calculation with all the electrons."}, "notes": ["A Bader charge is not an oxidation state: in a salt it's usually smaller, and in an alloy it also counts how the atoms share the space.", "Our own script averages the atoms' charges, and gives any maximum of the density on a bond between two like atoms of a non-metal or metalloid to those atoms.", "The values leave out spin–orbit coupling.", "The remaining notes are on the crystal's structure and ground state.", "The gap of a halide in r²SCAN is typically 25 to 35% too narrow, by our tests."], "values": {"mean_charges_e": {"In": 2.21, "Sn": 1.72, "F": -0.79}, "mean_basin_volumes_Å3": {"In": 11.2, "Sn": 21.2, "F": 17.4}}, "structure": {"cell": {"a": 4.169, "b": 6.954, "c": 8.656}, "sites": [["In", "2a", 0, 0, 0], ["Sn", "2c", 0.5, 0.5, 0], ["F", "2b", 0, 0.5, 0.5], ["F", "4g", 0, 0.3009, 0], ["F", "4i", 0, 0, 0.2371]], "relaxed_in": "r²SCAN", "starting_structure": "a calculated one from the Alexandria database"}, "ground_state": {"method": "r²SCAN", "program": "our DFT code", "energy_above_hull_meV_per_atom": 81, "magnetic_order": "none"}, "notes_on_the_results": {"notes": ["The basins leave out 5% of the cell, where the density is under 0.001 electrons per bohr³."]}, "run_times": {"this_property": ["Our DFT code, r²SCAN single point with Bader charges (7 atoms, 288 k-points): 10 s on 4 vCPUs (AMD EPYC)."]}}